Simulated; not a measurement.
{"formula": "KCuAsCl6", "space_group": "C2", "property": "magnetic ground state among collinear orders", "method": {"name": "r²SCAN+rVV10", "program": "dft", "known_error": "On insulators without a U in our tests, it told rightly whether a magnet has a net moment or is an antiferromagnet in 124 of 135, missed measured ordered moments by 0.4 μB on average, and gave an order to 9 of 22 that really have none. Its competing phases and elements may have used any of our builds. Put on one zero, their energies agreed within 0.13 meV per atom in nine of ten, but about one magnetic run in fifty ended in another state."}, "notes": ["The moments are spins alone, and a site's is that within a sphere whose radius is about 0.4 of its atom's shortest bond.", "A label such as Cl1 counts that element's sites, in the structure's order.", "r²SCAN binds monovalent Cu in halides too weakly against divalent Cu and the metal, by 0.3 to 0.5 eV for each Cu atom in our tests against measurement. So it makes the real CuCl, CuBr and CuI unstable, and halides with less Cu too stable.", "Without a U, the gap in r²SCAN+rVV10 of a compound with moments on an open d shell can be several times too narrow."], "caution": "Some of these results are doubtful; see the notes after them.", "structure": {"cell": {"a": 6.774, "b": 10.902, "c": 6.527, "beta": 96.16}, "sites": [["K", "2a", 0, 0, 0], ["Cu", "2b", 0, 0.691, 0.5], ["As", "2b", 0, 0.3467, 0.5], ["Cl", "4c", 0.1123, 0.5477, 0.735], ["Cl", "4c", 0.1604, 0.2119, 0.7354], ["Cl", "4c", 0.1876, 0.8409, 0.6816]], "relaxed_in": "r²SCAN+rVV10", "starting_structure": "a calculated one from the Alexandria database"}, "values": {"magnetic_order": "antiferromagnetic", "kind_of_order_is_decided_in_this_method": true, "net_moment_μB_per_formula_unit": 0.0, "site_moments_μB": {"Cu": [0.58, -0.58], "Cl1": [0.09, -0.09], "Cl3": [0.07, -0.07]}, "list_of_orders": [{"order": "the ground state's order (spins opposed in all of the Cu–Cu pairs at 6.42 Å and none at 6.53 Å)", "energy_meV_per_magnetic_atom": -0.6}, {"order": "spins opposed in all of the Cu–Cu pairs at 6.42 Å and all at 6.53 Å", "energy_meV_per_magnetic_atom": -0.5}, {"order": "spins opposed in none of the Cu–Cu pairs at 6.42 Å and all at 6.53 Å", "energy_meV_per_magnetic_atom": -0.4}, {"order": "spins opposed in half of the Cu–Cu pairs at 6.42 Å and all at 6.53 Å", "energy_meV_per_magnetic_atom": -0.4}, {"order": "parallel spins", "energy_meV_per_magnetic_atom": 0}]}, "ground_state": {"method": "r²SCAN+rVV10", "program": "dft", "energy_above_hull_meV_per_atom": 65}, "notes_on_the_results": {"notes": ["By their coarse meshes of k-points, the list's energies can be several meV off.", "The lowest orders that were compared lie within 1 meV per magnetic atom of each other, so in this method the crystal would order only below about 10 K, if at all, unless other pairs of spins couple more strongly.", "Spins are opposed in all of the Cu–Cu pairs at 6.42 Å and in none at 6.53 Å. The spins form alternating (010) layers, 5.5 Å apart. With its spins parallel, the net moment is 1.00 μB per formula unit, which counts the spin outside the spheres too.", "This is the lowest state found from seven collinear starts. The list's distances and energies, per Cu, are from rougher runs with fewer k-points, on the structure relaxed from parallel spins. With the full k-points, and relaxed only where that promised a gain, this state lies 0.6 meV per Cu below parallel spins. Relaxing this order promised next to no gain, so its structure is the one to which the parallel start relaxed. The list leaves out further states, from −0.4 up."]}}